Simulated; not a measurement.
{"formula": "C10H10Br2Cl4CoN2", "space_group": "P-1", "property": "band gap", "method": {"name": "HSE06, without phonons or spin–orbit coupling", "program": "dft", "known_error": "In our tests on 44 magnetic insulators of 3d metals, HSE06 missed the measured gap, mostly an edge of absorption, by 0.7 eV on average, and was usually too wide."}, "notes": ["The least direct gap is taken within one spin.", "Excitations within a partly filled d shell can absorb light far below this gap.", "Coordinates of k are in the reciprocal axes of the conventional cell.", "The remaining notes are on the crystal's structure and ground state.", "r²SCAN+rVV10 can choose the wrong magnetic order, or give one to a crystal that really has none."], "caution": "The crystal's structure or ground state is in some doubt; see the notes after the results.", "values": {"band_gap_eV": 3.37, "gap_type": "indirect, but nearly direct", "valence_top_at": "Γ", "conduction_bottom_at": "zone-boundary point k = (0, 0.5, 0.5)", "least_direct_gap_eV": 3.39, "least_direct_gap_at": "zone-boundary point k = (0, 0.5, 0)"}, "structure": {"cell": {"a": 6.754, "b": 8.965, "c": 13.426, "alpha": 86.11, "beta": 84.1, "gamma": 86.61}, "sites": [["N", "2i", 0.0693, 0.3627, 0.1096], ["N", "2i", 0.1556, 0.2805, 0.6008], ["H", "2i", 0.0593, 0.9383, 0.1101], ["H", "2i", 0.0657, 0.1235, 0.3541], ["H", "2i", 0.0759, 0.4767, 0.1108], ["H", "2i", 0.112, 0.594, 0.4001], ["H", "2i", 0.1779, 0.3174, 0.6705], ["H", "2i", 0.2179, 0.629, 0.8206], ["H", "2i", 0.3576, 0.0711, 0.0335], ["H", "2i", 0.3553, 0.3511, 0.0382], ["H", "2i", 0.3704, 0.0464, 0.4347], ["H", "2i", 0.4213, 0.1561, 0.6005], ["Co", "2i", 0.4222, 0.6566, 0.2061], ["C", "2i", 0.0112, 0.673, 0.4405], ["C", "2i", 0.0459, 0.7286, 0.5302], ["C", "2i", 0.0616, 0.0592, 0.1094], ["C", "2i", 0.0964, 0.7023, 0.8501], ["C", "2i", 0.0905, 0.1687, 0.4244], ["C", "2i", 0.1019, 0.8559, 0.8495], ["C", "2i", 0.2283, 0.1328, 0.0671], ["C", "2i", 0.2302, 0.2865, 0.0683], ["C", "2i", 0.2617, 0.1244, 0.4702], ["C", "2i", 0.2921, 0.1823, 0.5596], ["Br", "2i", 0.2806, 0.6634, 0.5883], ["Br", "2i", 0.3369, 0.9463, 0.7957], ["Cl", "2i", 0.2384, 0.3461, 0.816], ["Cl", "2i", 0.2909, 0.6743, 0.058], ["Cl", "2i", 0.2968, 0.8569, 0.291], ["Cl", "2i", 0.3388, 0.4414, 0.2925]], "relaxed_in": "r²SCAN+rVV10", "starting_structure": "a measured one from the Crystallography Open Database"}, "ground_state": {"method": "r²SCAN+rVV10", "program": "dft", "energy_above_hull_meV_per_atom": 209, "band_gap_eV": 1.61, "magnetic_order": "ferromagnetic", "kind_of_order_is_decided_in_this_method": false}, "notes_on_the_results": {"notes": ["Both edges belong to the minority spin.", "The remaining notes are on the crystal's structure and ground state.", "The magnetic order is undecided, since the lowest states are too close to rank with confidence."]}, "run_times": {"this_property": ["HSE06 single point with band energies (58 atoms, 12 k-points, bands at 6 k-points, spin-polarised): 88 s on 32 vCPUs (Intel Xeon)."]}}